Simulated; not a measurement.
{"fragment": "SiH2I2", "formula": "SiH2I2", "covered_by": "PF3*, 7 in the cell, or 4.4 a nm²", "face": "IrSi(011)", "about": "Part of a network of reactions for the thermal atomic layer deposition of IrSi on itself. The slab was cut from the crystal at rev-vdW-DF2's lattice (a = 5.556, b = 3.295, c = 6.265 Å), and is 7.4 Å thick, with its lowest 50% of atoms held and Si outermost. In rev-vdW-DF2 it had the lowest surface energy, by only 1 to 3%, of 38 endings of 9 low-index faces that aren't polar, each in its smallest cell, at chemical potentials midway between those of the film's equilibria with its two neighbouring solids. In rev-vdW-DF2's tests of this slab with Cl, CO and an adatom, a finer k-mesh than the energies' moved an energy of adsorption by up to 0.03 eV (1.6%), and more held layers by 0.07 eV (4.1%), where the percentages are of those energies' mean size.", "method": "Plane-wave PAW DFT in our DFT code. rev-vdW-DF2 made the structures and vibrations, from starts that learned potentials proposed, and r²SCAN+rVV10, optB88-vdW and RPBE are single points on those structures. optB88-vdW is close kin to rev-vdW-DF2, so their agreement shows little. RPBE has no dispersion, so it binds large fragments too weakly, to the slab and to each other. A star marks what is adsorbed. Energies are electronic, with no zero-point energy unless they say so. PET-MAD ran with D3 dispersion. The slab is Ir48Si48, with its lowest 48 atoms held, in a cell of 1.57 nm² by 27.5 Å, with a dipole correction. Its k-mesh is 2×2 shifted for structures and 2×2 shifted for energies, which are extrapolated from a Gaussian smearing of 0.2 eV. Each energy had a search for lower electronic states. rev-vdW-DF2's also tested for a magnet, and the other methods have spin only where it found one. In a bond or a structure the slab's atoms are marked (s) and the layer's (l), and z is from the slab's highest atom under the layer alone. Atoms count as bonded within 1.22 times the sum of their covalent radii plus 0.1 Å, and hollows of different stacking aren't told apart. Wavenumbers are with the slab held still, so by the reduced mass the stretch of a bond to one of its atoms is too low, by up to about half where that atom is much the lighter. The layer is held still too, so the stretch of a heavy atom's bond to one of its light atoms can be several times too low. The layer's copies are spectators, and whatever the equation names is added to them. Every structure has that same count, which stay whole on the slab but are arranged anew, and its energy is taken against the layer alone, as its own search arranged it, which needn't be the lowest way. What is added can squeeze the spectators into the rest of a small cell, which can cost more than on a wide face at this coverage. Only a metal atom that is added, bare or in a complex, may bond to spectators, and not if one of its ligands is their like. Any other bond to one counts as another species, and so as another step. Whether such a layer would form, or last at a process's temperature, isn't tested here.", "the_layer_alone_in_rev-vdW-DF2": {"copies_by_their_bonds": {"P to 1 Ir": 7}}, "known_errors": ["Against 9 binding energies of H, O and small molecules on Ru, Rh and Ir, derived from measurements, the mean absolute error was 0.33 eV (29% of the mean size) in rev-vdW-DF2, 0.49 (43%) in r²SCAN+rVV10, 0.33 (29%) in optB88-vdW and 0.29 (25%) in RPBE. In rev-vdW-DF2, all of them were too strong. RPBE's error is mostly that of NH₃ and two alkanes, which it binds too weakly or not at all. In rev-vdW-DF2, 7 differences between them of over 0.2 eV (0.61 on average) were 25% off, and 100% had the right sign. So rev-vdW-DF2 missed our pass mark (0.2 eV and 25%, with differences under 50% off and 85% right in sign). Trends between faces are barely tested. No measured case had a halogen, a precursor or a large ligand, or was on Mo or a compound.", "That check is of clean faces. Among spectators only two values were checked, water's binding among O on Ru and CO's barrier to burning among O on Rh (with 0.44 of a layer, against the measured 0.5), and the mean absolute error was 0.18 eV (20% of the mean size) in rev-vdW-DF2, 0.33 (37%) in r²SCAN+rVV10, 0.18 (21%) in optB88-vdW and 0.27 (30%) in RPBE. These are too few for a pass.", "A lower arrangement may exist. A fragment that is no step's reactant has seldom had such a start.", "Of 161 random states and tops on covered faces, a search twice as long from another seed found one lower by over 0.1 eV for 29 (18%), by 1.12 eV at most, and only a higher one for 25. It found one for 1 of the 2 that had none.", "In 14 random cases with no spin in the narrower cells, VASP's r²SCAN+rVV10 gave the saddles' heights over their two ends within 0.008 eV of this program's on average (1.0% of their mean size), and 0.04 eV at worst."], "search": "The learned potential PET-MAD relaxed 56 starts, and then 32 changes to the lowest. The starts brought the free molecule down onto the layer or into a hole in it, or took its poses from the clean face, so a lower form may lie behind a barrier. Some were set aside, as a spectator broke up (15 starts); it broke up (1 start). Another learned potential relaxed the lowest again. DFT relaxed 6 of the proposed structures.", "reaction": "SiH2I2(g) → SiH2I2*", "its_energy_eV": {"covered": {"rev-vdW-DF2": -0.36, "r²SCAN+rVV10": -0.42, "optB88-vdW": -0.53, "RPBE": 0.2, "range": "0.73 eV, 193% of their mean size (0.17 eV without RPBE)", "signs": "differ, but only by RPBE's"}, "clean": {"rev-vdW-DF2": -0.75, "r²SCAN+rVV10": -0.85, "optB88-vdW": -0.8, "RPBE": 0.25}}, "rise_from_the_clean_face_eV": {"rev-vdW-DF2": 0.39, "r²SCAN+rVV10": 0.43, "optB88-vdW": 0.26, "RPBE": -0.05, "range": "0.48 eV, 170% of their mean size (0.17 eV without RPBE)", "signs": "differ, but only by RPBE's"}, "in_rev-vdW-DF2": {"bonded": "it lies clear of the slab", "bonded_on_the_clean_face": "I to 1 Si", "bonds_to_the_slab_Å": "none, and the nearest contact is 4.76 Å", "own_bonds_Å": {"I1–Si2": 2.45, "Si2–H3": 1.49, "Si2–H4": 1.49, "Si2–I5": 2.45}, "bader_charge_e": 0.06, "bader_charges_e": {"I1": -0.5, "Si2": 2.29, "H3": -0.62, "H4": -0.62, "I5": -0.48}, "work_function_eV": {"the_layer_alone": 5.32, "with_it": 5.24}, "wavenumbers_cm-1": "12 18 22 24 25 65 83 314 378 488 637 760 910 2178 2197", "to_the_nearest_spectators_Å": ["I5–F(l) 3.47", "I5–F(l) 3.57", "I5–F(l) 3.58"], "structure_Å": "I1 0.00 0.00 5.63; Si2 -0.93 2.26 5.76; H3 0.08 3.22 5.23; H4 -1.26 2.55 7.18; I5 -2.99 2.49 4.45; F(l) -3.75 5.30 2.57; F(l) -5.78 0.91 2.89; F(l) -2.04 -0.24 2.32"}, "notes": ["SiH2I2* is bound differently on the clean face (I to 1 Si), so the two faces' values are of unlike states."], "doubts": ["Some of these results are doubtful; see the notes after them."], "notes_on_the_results": {"doubts": ["In rev-vdW-DF2 1 of 5 starts of SiH2I2* on the clean face didn't stay as they were. The lowest of those became SiHI2* + H*, 1.28 eV below the given state, which may be short-lived.", "On PET-MAD 29 of 112 starts of SiH2I2* on the clean face broke up, so it may split as it lands. Its state is only the lowest that stayed whole."]}, "run_times": ["a search for a fragment's layers with the learned potential PET-MAD (144 atoms): 4,819 s on 16 vCPUs (AMD EPYC).", "anneals by molecular dynamics, and relaxations with a learned potential, and not DFT (124 atoms): 102 s on one shared H100.", "relaxations with a learned potential, and not DFT, 2 runs (124 to 129 atoms): 1 to 2 s each on one shared H100.", "rev-vdW-DF2 relaxation of a slab in our DFT code, 11 runs (124 to 129 atoms): 143 to 393 s each on 16 vCPUs (AMD EPYC, Intel Xeon).", "rev-vdW-DF2 single point on a slab in our DFT code, with a search for lower electronic states, 4 runs (124 to 129 atoms): 40 to 1,029 s each on 16 vCPUs (AMD EPYC, Intel Xeon).", "a search for a fragment's poses with the learned potential PET-MAD (101 atoms): 644 s on 16 vCPUs (AMD EPYC).", "a search for a fragment's poses among spectators with the learned potential PET-MAD (129 atoms): 592 s on 16 vCPUs (Intel Xeon).", "r²SCAN+rVV10 single point on a slab in our DFT code, with a search for lower electronic states, 2 runs (124 to 129 atoms): 300 to 326 s each on 16 vCPUs (Intel Xeon).", "optB88-vdW single point on a slab in our DFT code, with a search for lower electronic states, 2 runs (124 to 129 atoms): 51 to 106 s each on 16 vCPUs (AMD EPYC, Intel Xeon).", "RPBE single point on a slab in our DFT code, with a search for lower electronic states, 2 runs (124 to 129 atoms): 89 to 128 s each on 16 vCPUs (Intel Xeon).", "rev-vdW-DF2 force constants of an adsorbate by finite differences in our DFT code (129 atoms): 2,166 s on 16 vCPUs (Intel Xeon)."]}